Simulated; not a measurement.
{"formula": "NbO2", "space_group": "I4_1/a", "property": "a calculation that gave no result", "of": "the electronic and static permittivities, Born charges and optical vibrations at Γ", "method": {"name": "the dielectric response, starting from the crystal as relaxed in PBE0", "program": "our DFT code", "in_general": "Perturbation theory gives the electronic permittivity and, except in most magnets, the Born charges. Where it can't take the ground state's functional, another stands in. Harmonic vibrations give the ions' part. Against measurements, r²SCAN's electronic permittivity was typically 5% off (HSE06's 2%), at worst 31% high or 66% low, and the top frequency 3%. Across 120 crystals, r²SCAN's static permittivity was typically 4% off below 20, and 21% above. Our DFT code gives the electrons' response and force constants. A repeat uses VASP. Our own scripts take slopes where runs give only forces or Berry phases, impose symmetry and sum rules, find the modes, and apply Gonze and Lee's formulas."}, "notes": ["Its times may leave out other runs that it had begun."], "structure": {"origin_choice": 2, "cell": {"a": 13.716, "c": 5.938}, "sites": [["Nb", "16f", 0.1142, 0.1249, 0.4733], ["Nb", "16f", 0.1251, 0.3854, 0.22], ["O", "16f", 0.0131, 0.3744, -0.0059], ["O", "16f", 0.0252, 0.3754, 0.5008], ["O", "16f", 0.125, 0.0243, 0.7502], ["O", "16f", 0.1248, 0.0134, 0.2554]], "relaxed_in": "PBE0", "starting_structure": "a measured one from the Crystallography Open Database"}, "notes_on_the_results": {"notes": ["It was stopped before it finished."]}, "run_times": {"this_calculation": ["Our DFT code, PBE0 DFPT Γ-point phonons with their ground state (48 atoms, 3×3×3 k-mesh): 2.2 h on 32 vCPUs (AMD EPYC).", "Our DFT code, r²SCAN DFPT Γ-point phonons with their ground state, 2 runs (48 atoms): 26 min (3×3×3 k-mesh) and 89 min (81 k-points) on 16 vCPUs (AMD EPYC).", "Our DFT code, PBE0 single point (48 atoms, 24 k-points): 4.6 min on 16 vCPUs (AMD EPYC).", "Our DFT code, PBE0 DFPT permittivity and Born charges with their ground state, unfinished (48 atoms, 24 k-points): 10 h on 32 vCPUs (Intel Xeon).", "Together these used 423 vCPU-hours."]}}